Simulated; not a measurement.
{"title": "Selective deposition: binding and first reactions of HfCp(NMe₂)₃ [(cyclopentadienyl)tris(dimethylamido)hafnium] on Si(110), with one H on each top Si atom", "notation": "A star marks what is bound to the surface. Cp is cyclopentadienyl and NMe₂ is dimethylamido.", "series": [{"series": "Selective deposition: HfCp(NMe₂)₃ [(cyclopentadienyl)tris(dimethylamido)hafnium] on each surface", "what_changes": "the surface"}, {"series": "Selective deposition: each precursor on Si(110), with one H on each top Si atom", "what_changes": "the precursor"}], "method": {"slab": "The slab was cut from the bulk crystal, with 5 atomic layers and an H-capped back. The lowest layer and its H are held. For this record DFT relaxed all but the 24 held atoms of the slab's 84 (Si₆₀H₂₄), in a periodic cell of 11.53 by 10.87 Å at 90° (1.25 nm²) that is 32.5 Å high.", "dft": "Plane-wave PAW DFT, with a cutoff of 510 eV (around which the plane waves fade out), a 2×2 mesh of k-points shifted from Γ by 0.5 and 0.5 of a step, Gaussian smearing of 0.01 eV and a dipole correction. Each gas is one molecule in a box, at the same cutoff. Structures were converged on r²SCAN+rVV10's own forces, to 0.03 eV/Å unless a doubt says otherwise, by our optimiser, in which a learned potential only chooses the next point. Each energy is then a single point with a search for lower electronic states, magnetic ones included. The values in HSE06-D3(BJ), optB88-vdW, rev-vdW-DF2 and ωB97M-V are such single points on r²SCAN+rVV10's structures, and not those methods' own minima or saddles. ωB97M-V was run only where r²SCAN+rVV10 gives the slab a gap of over 1.2 eV in all the states concerned.", "search_for_poses": "Poses of the whole molecule were proposed by the learned potential PET-MAD-S 1.6.0 and another learned potential, from 240 starts and by brief heating. DFT relaxed 7 of the lowest. The bound state is the lowest that stayed whole, of those and of the reactions' own starts, and a lower one may exist.", "search_for_reactions": "The sorts of reaction were chosen by rule, from the molecule's groups and the face's sites. Each was searched with the potential PET-MAD (PET-MAD-S 1.6, learned from r²SCAN without spin), with D3(BJ) added, from many docked starts at a few sites of each kind and from the lowest poses, by climbing from half-made bonds and by driving them. A second search with a learned potential proposed further paths. DFT followed the likeliest paths of the likeliest sorts, going by their tops and by how firmly their products are held. A product is its own path's, where one was joined, and a lower one may lie at another site. A saddle has a negative curvature in DFT, and was followed down on both sides. No barrier was searched for between the gas, the bound state and a path's own start. A lower path, or another reaction altogether, may exist.", "warnings": "The optimiser's points go through the program's interface for dynamics, which can warn of a trajectory's energy whenever the search jumps to an unrelated structure. A real change of electronic state at a given structure shows against its single point, and is then listed as a doubt.", "states": "All of these are r²SCAN+rVV10's, unless a key names another method. An atom's number is its place in the cell, and a bonded neighbour is any atom within about 1.3 times the sum of the covalent radii, which at a saddle can be a mere contact. Energies count from the surface before the step, with any arriving gas far away. An imaginary wavenumber is from DFT's curvature along a direction that the optimiser's model gave, so its size is a lower limit. Bader's charges are left out where their basins were doubtful, and on a slab with covalent bonds between like atoms, where their signs can mislead. Löwdin's are on another scale, and are too positive by the electrons that their orbitals miss, as their mean shows. A slab's gap and edges are those of the whole thin slab at its k-points, surface states and underside included, so they aren't the material's own. Those points omit Γ, so they can overstate even the slab's gap, and serve only to compare states. Where a molecule has no bound empty level, its LUMO is a state of its box. The dipole is the whole cell's, and is positive where its positive end is on top. Lists of vibrations hold the other atoms still, and so can give a smaller imaginary one. Positions are those of the molecule and the atoms that hold it, with the vacuum along +z."}, "known_errors": ["This method's transition states missed our check against measurements: r²SCAN+rVV10 put 18 of 19, mostly of small molecules on silicon and metals, lower against the gas than experiments do, and was off by 0.38 eV on average (76% of their mean size, or 3.7 decades in a rate at 250 °C), and rev-vdW-DF2 by 0.30 eV (59%). A second check judged r²SCAN+rVV10's mean errors by pass marks that we fixed beforehand. Its measurements are mostly of small molecules, and its desorptions mostly of weakly bound ones, near 200 K. The 55 free-energy barriers to desorption from metals were 22% off, mostly too high, which passes, but is no better than guessing one value for all (rev-vdW-DF2 was 30% off, mostly too low, and misses). Without Au and Ag r²SCAN+rVV10's error is 32%, which would miss. The 31 on bare oxides and graphite were 18% off, which passes (rev-vdW-DF2 was 29% off, and misses). The 20 prefactors of desorption were 1.5 decades off, mostly too high, which only just passes, but is no better than guessing one value for all. The 16 free-energy barriers to a first reaction on metals were 26% off, mostly too low, which misses (rev-vdW-DF2 was 26% off, mostly too low, and misses). The 14 free-energy barriers to a layer's decomposition on metals were 51% off, mostly too high, which misses, and is no better than guessing one value for all (rev-vdW-DF2 was 50% off, and misses). The worst was four times too high, in a perfect layer that left its fragments no free site, and 3 more layers gave no value. The 10 chances that a precursor reacts at a collision were 4.2 decades off, too high in 8, which misses, and is no better than guessing one value for all (rev-vdW-DF2 was 4.0 decades off, too high in 8, and misses). About half of those references are our estimates from the dose that saturates a face, whereas the calculation is for its best site. The 12 chances that H₂ or CH₄ reacts at a collision with a metal were 1.6 decades off, too high in 12, which passes (rev-vdW-DF2 was 1.0 decades off, too high in 10, and passes). The 43 full layers' densities were 27% off, which misses. On metals the outcome was right for 42 of 43 molecules that react on heating, and 18 of 27 that leave whole, which misses. Another 5 of its slowest cases hadn't ended. No rate was checked for a precursor of Mo, Ru or Hf, on a native oxide, or for any precursor on a layer.", "In r²SCAN+rVV10, 39 bound states moved by 0.02 eV on average (1% of the binding), and by 0.2 eV at most. The tops of 34 fastest reactions moved by 0.11 eV (11% of the barrier): four were lower by 0.1 to 0.5 eV, and three were higher, the worst by 0.8 and 1.2 eV. Once a slower reaction's top fell by 0.5 eV, which made it the fastest. Both searches share their potentials and their rules for sites, so they can miss the same path.", "Outside the rates, energies are electronic ones, extrapolated to no smearing, with no zero-point, thermal or entropy terms and no spin–orbit coupling. They hold for this slab and coverage, and the slab's size wasn't varied for this case.", "The face is one ideal slab, without steps, defects or impurities other than any that its description names, and it carries one such molecule in each cell.", "These are calculated steps on ideal slabs, and no forecast of whether or where a film grows, even where the methods agree. A rule that we built on such steps called 22 of 50 published cases of selective deposition rightly (44%), where always saying “no selectivity” gets 25."], "binding": {"value": {"quantity": "adsorption energy, which is negative where it binds. With its sign turned it's the barrier to desorption, if none lies in the way of adsorption", "eV": {"r²SCAN+rVV10": -0.6, "HSE06-D3(BJ)": -0.73, "optB88-vdW": -0.83, "rev-vdW-DF2": -0.59, "ωB97M-V": -0.74}, "agreement": "The slab's 5 methods with dispersion agree on the sign, and span 0.24 eV, or 40% of r²SCAN+rVV10's value."}, "relaxed_poses_above_the_lowest_in_r²SCAN+rVV10_eV": "0.00, 0.02, 0.03, 0.04, 0.07, 0.08, 0.08. These are the relaxations' own energies, before any search for a lower magnetic state.", "held_by": "no bond or hydrogen bond, going by distances", "shortest_distances_Å": {"its H to the face's Si": 2.91}, "states": {"the surface alone": {"bonded_neighbours_Å": {"Si49": "H73 1.50, Si56 2.34, Si58 2.34, Si46 2.35", "Si55": "H79 1.50, Si54 2.34, Si50 2.34, Si37 2.35"}, "loewdin_charges_e": {"Si49": 0.14, "Si55": 0.14, "mean of all atoms": 0.04}, "gap_eV": {"r²SCAN+rVV10": 2.07, "HSE06-D3(BJ)": 2.5}, "band_edges_from_the_vacuum_eV": {"r²SCAN+rVV10": {"highest_filled": -5.3, "lowest_empty": -3.23}, "HSE06-D3(BJ)": {"highest_filled": -5.52, "lowest_empty": -3.02}}, "dipole_e_Å": 0.0}, "the free molecule": {"bonded_neighbours_Å": {"Hf85": "N115 2.04, N97 2.04, N106 2.05, C89 2.51, C88 2.53, C90 2.54, C86 2.56, C87 2.56", "H102": "C98 1.09", "H113": "C107 1.10"}, "loewdin_charges_e": {"Hf85": 1.3, "H102": 0.18, "H113": 0.17, "mean of all atoms": 0.04}, "homo_lumo_gap_eV": {"r²SCAN+rVV10": 3.83, "HSE06-D3(BJ)": 4.6}}, "the bound molecule": {"bonded_neighbours_Å": {"Si49": "H73 1.49, Si56 2.34, Si46 2.35, Si58 2.35", "Si55": "H79 1.50, Si54 2.35, Si50 2.35, Si37 2.35", "Hf85": "N115 2.04, N97 2.05, N106 2.06, C89 2.49, C90 2.50, C88 2.51, C86 2.55, C87 2.55", "H102": "C98 1.10", "H113": "C107 1.10"}, "loewdin_charges_e": {"Si49": 0.13, "Si55": 0.13, "Hf85": 1.3, "H102": 0.15, "H113": 0.15, "mean of all atoms": 0.04}, "gap_eV": {"r²SCAN+rVV10": 1.58, "HSE06-D3(BJ)": 2.34}, "dipole_e_Å": 0.11}}, "vibrations": {"method": "r²SCAN+rVV10, harmonic, with imaginary wavenumbers written as negative", "moving_atoms": "C11H23HfN3", "zero_point_energy_less_the_reactants_eV": 0.02, "wavenumbers_per_cm": [3232, 3221, 3218, 3205, 3202, 3106, 3103, 3080, 3078, 3068, 3055, 2965, 2963, 2959, 2956, 2949, 2948, 2930, 2925, 2922, 2918, 2917, 2914, 1506, 1503, 1500, 1488, 1486, 1483, 1479, 1476, 1472, 1469, 1465, 1462, 1460, 1454, 1452, 1447, 1446, 1425, 1422, 1420, 1389, 1387, 1283, 1271, 1268, 1265, 1169, 1159, 1154, 1152, 1145, 1143, 1139, 1100, 1095, 1092, 1084, 1083, 1074, 1071, 1071, 1037, 1032, 984, 970, 959, 899, 898, 862, 861, 805, 798, 791, 631, 631, 531, 526, 525, 349, 335, 327, 318, 302, 298, 287, 264, 253, 246, 238, 232, 220, 211, 205, 200, 195, 170, 137, 126, 121, 116, 107, 98, 80, 71, 51, 44, 33, 29, 24, 13, 13]}, "positions_Å": "Si37 3.85 1.35 12.96; Si46 5.76 2.72 12.96; Si49 5.75 4.07 14.88; Si50 5.77 -1.35 14.87; Si54 1.93 -1.34 14.89; Si55 3.86 0.00 14.89; Si56 3.84 5.43 14.88; Si58 7.68 5.41 14.89; H73 5.70 3.16 16.07; H79 3.88 0.90 16.08; Hf85 4.62 2.02 19.73; C86 2.70 3.49 18.91; C87 2.24 2.16 18.79; C88 2.16 1.61 20.10; C89 2.57 2.60 21.02; C90 2.91 3.76 20.29; H91 2.89 4.17 18.10; H92 2.00 1.66 17.87; H93 1.86 0.60 20.34; H94 2.63 2.49 22.09; H95 3.28 4.69 20.71; C96 7.23 2.90 18.55; N97 5.89 3.37 18.86; C98 5.81 4.80 18.65; H99 7.31 1.82 18.66; H100 7.51 3.14 17.51; H101 7.98 3.37 19.20; H102 6.03 5.07 17.60; H103 4.83 5.19 18.90; H104 6.56 5.33 19.26; C105 6.06 -0.59 19.17; N106 4.78 0.08 19.02; C107 3.81 -0.85 18.49; H108 6.77 0.03 19.72; H109 5.95 -1.53 19.72; H110 6.51 -0.84 18.19; H111 3.66 -1.70 19.18; H112 2.85 -0.38 18.30; H113 4.16 -1.29 17.54; C114 5.35 0.66 22.36; N115 5.65 1.77 21.47; C116 6.47 2.76 22.13; H117 4.82 0.99 23.26; H118 4.74 -0.09 21.85; H119 6.27 0.16 22.69; H120 6.70 3.58 21.45; H121 7.43 2.32 22.47; H122 5.99 3.18 23.02"}, "reactions": [{"sort": "exchange of its NMe₂ with the face's Si–H", "equation": "Si–H* + HfCp(NMe₂)₃ → Si–Hf(C₅H₅)(NMe₂)₂* + HNMe₂", "outcome": "DFT joined no sound path from the reactants to the product. A further search near the proposed top found a saddle.", "doubts": ["Some of these results are doubtful; see the notes after them."], "values": [{"quantity": "barrier, from the bound molecule to the highest saddle", "eV": {"r²SCAN+rVV10": 0.66, "HSE06-D3(BJ)": 0.64, "optB88-vdW": 0.71, "rev-vdW-DF2": 0.65, "ωB97M-V": 0.88}, "agreement": "The slab's 5 methods with dispersion span 0.24 eV, or 36% of r²SCAN+rVV10's value."}, {"quantity": "energy of the highest saddle, from the reactants apart", "eV": {"r²SCAN+rVV10": 0.05, "HSE06-D3(BJ)": -0.09, "optB88-vdW": -0.11, "rev-vdW-DF2": 0.06, "ωB97M-V": 0.13}, "agreement": "The slab's 5 methods with dispersion disagree on the sign, and span 0.24 eV, about a value near zero."}, {"quantity": "reaction energy with the by-product in the gas, from the reactants apart", "eV": {"r²SCAN+rVV10": 0.19, "HSE06-D3(BJ)": -0.15, "optB88-vdW": 0.08, "rev-vdW-DF2": 0.18, "ωB97M-V": 0.04}, "agreement": "The slab's 5 methods with dispersion disagree on the sign, and span 0.34 eV, or 179% of r²SCAN+rVV10's value."}], "notes": ["HSE06-D3(BJ)'s values are less sure, since the program warned of the saddle (dispersion reference change)."], "states": [{"state": "the saddle", "lengths_Å": {"H76–N97": 1.39, "Hf85–Si52": 4.55, "Si52–H76": 1.78, "Hf85–N97": 2.18}, "imaginary_wavenumber_per_cm": 994, "bonded_neighbours_Å": {"Si52": "H76 1.78, Si57 2.35, Si59 2.36, Si47 2.37", "H76": "Si52 1.78", "Hf85": "N115 2.01, N106 2.03, N97 2.18, C89 2.48, C88 2.48, C90 2.50, C87 2.53, C86 2.55", "N97": "C98 1.47, C96 1.47, Hf85 2.18"}, "loewdin_charges_e": {"Si52": -0.14, "H76": 0.11, "Hf85": 1.33, "N97": -0.38, "mean of all atoms": 0.04}, "gap_eV": {"r²SCAN+rVV10": 1.94, "HSE06-D3(BJ)": 2.4}, "dipole_e_Å": 0.96}, {"state": "the surface after the step", "is": "a minimum", "lengths_Å": {"Hf85–Si52": 2.88}, "bonded_neighbours_Å": {"Si52": "Si59 2.37, Si57 2.38, Si47 2.40, Hf85 2.88", "Hf85": "N115 2.01, N97 2.03, C87 2.47, C88 2.48, C86 2.49, C89 2.52, C90 2.54, C116 2.85, Si52 2.88"}, "loewdin_charges_e": {"Si52": -0.27, "Hf85": 1.2, "mean of all atoms": 0.04}, "gap_eV": {"r²SCAN+rVV10": 2.02, "HSE06-D3(BJ)": 2.46}, "band_edges_from_the_vacuum_eV": {"r²SCAN+rVV10": {"highest_filled": -4.3, "lowest_empty": -2.29}, "HSE06-D3(BJ)": {"highest_filled": -4.55, "lowest_empty": -2.09}}, "dipole_e_Å": 0.67}], "vibrations_at_its_top": {"method": "r²SCAN+rVV10, harmonic, with imaginary wavenumbers written as negative", "moving_atoms": "C11H24HfN3", "zero_point_energy_less_the_reactants_eV": 0.02, "wavenumbers_per_cm": [3232, 3222, 3218, 3205, 3203, 3139, 3119, 3110, 3099, 3054, 3047, 3040, 3031, 3012, 3007, 2990, 2977, 2977, 2967, 2947, 2945, 2934, 2925, 1508, 1507, 1498, 1491, 1488, 1485, 1482, 1479, 1476, 1469, 1465, 1463, 1460, 1457, 1456, 1452, 1450, 1429, 1426, 1420, 1392, 1385, 1284, 1277, 1276, 1252, 1244, 1222, 1171, 1156, 1151, 1146, 1143, 1116, 1101, 1095, 1093, 1088, 1083, 1076, 1073, 1069, 1045, 1038, 1033, 972, 953, 920, 914, 903, 864, 860, 816, 811, 806, 631, 628, 538, 528, 527, 439, 351, 332, 327, 303, 294, 287, 280, 269, 260, 240, 229, 216, 215, 211, 201, 172, 164, 148, 138, 135, 123, 116, 113, 92, 80, 64, 61, 42, 41, 27, 17, 13, -998]}, "positions_Å": {"the saddle": "Si47 9.61 8.19 13.06; Si52 9.59 9.42 15.08; Si57 7.73 10.83 14.86; Si59 11.48 10.83 14.87; H76 9.49 8.94 16.80; Hf85 8.50 9.97 19.47; C86 6.05 9.96 18.76; C87 6.49 8.62 18.73; C88 6.82 8.23 20.05; C89 6.58 9.33 20.90; C90 6.12 10.40 20.11; H91 5.74 10.54 17.91; H92 6.56 8.01 17.84; H93 7.19 7.26 20.35; H94 6.75 9.36 21.97; H95 5.87 11.39 20.46; C96 11.12 8.97 18.18; N97 9.68 8.69 18.15; C98 9.50 7.23 18.18; H99 11.56 8.69 19.15; H100 11.63 8.40 17.39; H101 11.32 10.02 18.00; H102 8.45 6.96 18.23; H103 9.91 6.80 17.26; H104 10.04 6.78 19.02; C105 10.08 11.10 21.96; N106 9.68 10.00 21.12; C107 9.97 8.72 21.75; H108 9.83 12.05 21.49; H109 9.58 11.07 22.94; H110 11.16 11.09 22.15; H111 9.46 8.62 22.72; H112 9.64 7.89 21.12; H113 11.04 8.60 21.93; C114 7.64 12.97 18.56; N115 8.56 11.90 18.89; C116 9.94 12.37 18.76; H117 7.85 13.37 17.55; H118 6.61 12.62 18.57; H119 7.74 13.80 19.27; H120 10.65 11.62 19.13; H121 10.10 13.28 19.35; H122 10.19 12.60 17.72", "the surface after the step": "Si47 9.61 8.19 13.12; Si52 9.63 9.42 15.19; Si57 7.73 10.82 14.89; Si59 11.50 10.83 14.89; Hf85 9.77 8.83 18.00; C86 8.48 7.97 19.93; C87 8.09 9.32 19.74; C88 7.41 9.40 18.51; C89 7.36 8.10 17.95; C90 8.01 7.21 18.83; H91 9.04 7.59 20.78; H92 8.31 10.14 20.41; H93 7.00 10.29 18.06; H94 6.90 7.83 17.01; H95 8.14 6.16 18.66; C96 9.94 11.77 18.35; N97 10.69 10.55 18.58; C98 11.83 10.80 19.43; H99 9.56 12.20 19.29; H100 10.57 12.53 17.86; H101 9.09 11.60 17.68; H102 12.34 9.88 19.69; H103 12.55 11.46 18.92; H104 11.53 11.30 20.36; C114 11.09 6.07 19.12; N115 11.06 7.37 18.49; C116 12.41 7.77 18.12; H117 11.46 5.31 18.42; H118 11.78 6.07 19.98; H119 10.11 5.77 19.46; H120 12.41 8.75 17.63; H121 12.86 7.07 17.41; H122 13.07 7.83 19.00"}, "notes_on_the_results": {"doubts": ["Its saddle is that of one stage of the reaction, and wasn't joined to the reactants and the product, so a higher one may lie on the way."]}}, {"sort": "exchange of its C₅H₅ with the face's Si–H", "equation": "Si–H* + HfCp(NMe₂)₃ → Si–Hf(NMe₂)₃* + CpH", "reacting_bonds": {"where_the_path's_search_began": "at a SiH bonded to three Si, with that group's own hydrogen", "bonds_to_form": ["H76–C87", "Hf85–Si52"], "bonds_to_break": ["Si52–H76"], "bonds_free_to_break_or_stay": ["Hf85–C86", "Hf85–C87", "Hf85–C88", "Hf85–C89", "Hf85–C90"]}, "outcome": "One saddle was found on the path.", "values": [{"quantity": "barrier, from the bound molecule to the highest saddle", "eV": {"r²SCAN+rVV10": 2.29, "HSE06-D3(BJ)": 2.23, "optB88-vdW": 2.18, "rev-vdW-DF2": 2.16}, "agreement": "The slab's 4 methods with dispersion span 0.13 eV, or 6% of r²SCAN+rVV10's value."}, {"quantity": "energy of the highest saddle, from the reactants apart", "eV": {"r²SCAN+rVV10": 1.69, "HSE06-D3(BJ)": 1.5, "optB88-vdW": 1.35, "rev-vdW-DF2": 1.57}, "agreement": "The slab's 4 methods with dispersion agree on the sign, and span 0.34 eV, or 20% of r²SCAN+rVV10's value."}, {"quantity": "energy of the path's last minimum, from the reactants apart. It lies near or above the products apart, and no barrier between the two is known", "eV": {"r²SCAN+rVV10": 1.59, "HSE06-D3(BJ)": 1.35, "optB88-vdW": 1.22, "rev-vdW-DF2": 1.46}, "agreement": "The slab's 4 methods with dispersion agree on the sign, and span 0.37 eV, or 23% of r²SCAN+rVV10's value."}, {"quantity": "reaction energy with the by-product in the gas, from the reactants apart", "eV": {"r²SCAN+rVV10": 0.85, "HSE06-D3(BJ)": 0.5, "optB88-vdW": 0.53, "rev-vdW-DF2": 0.7}, "agreement": "The slab's 4 methods with dispersion agree on the sign, and span 0.35 eV, or 41% of r²SCAN+rVV10's value."}], "notes": ["HSE06-D3(BJ)'s values are less sure, since the program warned of the path's end (dispersion reference change)."], "states": [{"state": "the saddle", "is": "a saddle", "energy_eV": 1.69, "lengths_Å": {"H76–C87": 1.14, "Hf85–Si52": 3.57, "Si52–H76": 2.57, "Hf85–C86": 3.31, "Hf85–C87": 2.91, "Hf85–C88": 2.48, "Hf85–C89": 2.74, "Hf85–C90": 3.22}, "angles_deg": {"Si52–H76–C87": 157, "Hf85–C87–H76": 67, "H76–Si52–Hf85": 48, "C86–Hf85–Si52": 87, "C87–Hf85–Si52": 68, "C88–Hf85–Si52": 85, "C89–Hf85–Si52": 114, "C90–Hf85–Si52": 110}, "imaginary_wavenumber_per_cm": 28, "bonded_neighbours_Å": {"Si52": "Si59 2.36, Si57 2.36, Si47 2.41", "H76": "C87 1.14", "Hf85": "N106 2.00, N97 2.01, N115 2.06, C88 2.48, C89 2.74", "C86": "H91 1.08, C90 1.36, C87 1.47", "C87": "H92 1.10, H76 1.14, C86 1.47, C88 1.49", "C88": "H93 1.08, C89 1.38, C87 1.49, Hf85 2.48", "C89": "H94 1.08, C88 1.38, C90 1.45, Hf85 2.74", "C90": "H95 1.08, C86 1.36, C89 1.45"}, "loewdin_charges_e": {"Si52": -0.31, "H76": 0.18, "Hf85": 1.27, "C86": -0.1, "C87": -0.27, "C88": -0.23, "C89": -0.09, "C90": -0.16, "mean of all atoms": 0.04}, "gap_eV": {"r²SCAN+rVV10": 1.13, "HSE06-D3(BJ)": 1.56}, "dipole_e_Å": 1.2}, {"state": "the path's end", "is": "a minimum", "energy_eV": 1.59, "lengths_Å": {"H76–C87": 1.1, "Hf85–Si52": 3.27, "Si52–H76": 3.77, "Hf85–C86": 3.95, "Hf85–C87": 3.36, "Hf85–C88": 2.5, "Hf85–C89": 2.81, "Hf85–C90": 3.7}, "bonded_neighbours_Å": {"Si52": "Si59 2.36, Si57 2.37, Si47 2.44, Hf85 3.27", "H76": "C87 1.10", "Hf85": "N106 1.99, N97 2.00, N115 2.07, C88 2.50, C89 2.81, Si52 3.27", "C86": "H91 1.08, C90 1.35, C87 1.49", "C87": "H76 1.10, H92 1.10, C86 1.49, C88 1.51", "C88": "H93 1.08, C89 1.38, C87 1.51, Hf85 2.50", "C89": "H94 1.08, C88 1.38, C90 1.45, Hf85 2.81", "C90": "H95 1.08, C86 1.35, C89 1.45"}, "loewdin_charges_e": {"Si52": -0.33, "H76": 0.21, "Hf85": 1.26, "C86": -0.09, "C87": -0.26, "C88": -0.24, "C89": -0.08, "C90": -0.14, "mean of all atoms": 0.04}, "gap_eV": {"r²SCAN+rVV10": 1.24, "HSE06-D3(BJ)": 1.79}, "dipole_e_Å": 1.15}, {"state": "the surface after the step", "is": "a minimum", "lengths_Å": {"Hf85–Si52": 2.79}, "bonded_neighbours_Å": {"Si52": "Si59 2.36, Si57 2.36, Si47 2.38, Hf85 2.79", "Hf85": "N115 2.01, N106 2.02, N97 2.02, Si52 2.79"}, "loewdin_charges_e": {"Si52": -0.28, "Hf85": 1.2, "mean of all atoms": 0.04}, "gap_eV": {"r²SCAN+rVV10": 2.02, "HSE06-D3(BJ)": 2.46}, "band_edges_from_the_vacuum_eV": {"r²SCAN+rVV10": {"highest_filled": -4.38, "lowest_empty": -2.35}, "HSE06-D3(BJ)": {"highest_filled": -4.64, "lowest_empty": -2.18}}, "dipole_e_Å": 0.63}]}], "other_sorts_that_were_searched": [{"sort": "a swap of its NMe₂ for the hydrogen of the face's Si–H", "equation": "Si–H* + HfCp(NMe₂)₃ → Si–NMe₂* + HfH(C₅H₅)(NMe₂)₂", "outcome": "The potential ranked it behind those above, so DFT didn't follow it."}, {"sort": "scission of its Hf–NMe₂ bond", "equation": "HfCp(NMe₂)₃ → Hf(C₅H₅)(NMe₂)₂* + NMe₂*", "outcome": "The potential ranked it behind those above, so DFT didn't follow it."}], "rates": {"about": "Rates are by transition-state theory, from each named method's energies on r²SCAN+rVV10's structures, with a value for each temperature. The spread is the range of the methods' logarithms. rev-vdW-DF2 and optB88-vdW are close kin, so their agreement shows little. Gases are ideal, with their translation, rigid rotation, symmetry number and spin. Calculated vibrations are r²SCAN+rVV10's harmonic ones, of the whole molecule and of the surface's light atoms that it engages. A small imaginary one counts as real, and any under 50 cm⁻¹ is raised to that. Estimated vibrations come from a rule of ours, which turns a gas's rigid motions into soft vibrations and is fitted to calculated ones, so their prefactors are only typical ones. On 919 calculated states, most of them outside that fit, it misses the free energy's thermal part by 12% on average (about 13-fold in a rate at 280 °C), and by far more with bulky ligands, so it's shifted to match a like calculated state where there is one. Every site is taken to cover 0.2 nm², to match the calculated one, to ignore its neighbours and to trap each molecule that strikes it while it's empty. Desorption follows from that by detailed balance. “At once” marks a constant over kT/h, about 10¹³ s⁻¹, where this theory fails and no spread is given. A reaction's rate is how fast an unreacted site is converted for good, if that were its only reaction. A product can fall back until its by-product leaves, or until a further step uses it up, which is assumed to take a second. Only the time that a site spends unreacted is counted, so a rate can exceed that step's. The rate includes the wait for a molecule, so it can't exceed the collisions, and methods that all reach that limit may still differ on the barrier. Tunnelling, other conformers and a weakly bound molecule's free gliding are left out, so the spread isn't the whole error. These are single steps on an ideal face, and not rates of growth.", "celsius": [150, 250, 350, 450], "gas_pressure_Pa": 10, "log10_collisions_with_a_site_per_second": [4.1, 4.1, 4.0, 4.0], "the_whole_molecule": {"vibrations": "calculated", "entropy_of_adsorption_J_per_mol_K_at_250_C_and_1_bar": -213, "desorption": {"log10_rate_constant_per_second": {"r²SCAN+rVV10": ["at once", "at once", "at once", "at once"], "rev-vdW-DF2": ["at once", "at once", "at once", "at once"], "optB88-vdW": [10.4, 12.1, "at once", "at once"], "HSE06-D3(BJ)": [11.5, 13.0, "at once", "at once"], "ωB97M-V": [11.4, 12.9, "at once", "at once"]}}, "log10_share_of_sites_taken_if_it_did_not_react": {"r²SCAN+rVV10": [-9.0, -10.2, -10.9, -11.5], "rev-vdW-DF2": [-9.1, -10.3, -11.1, -11.6], "optB88-vdW": [-6.3, -8.0, -9.1, -9.9], "HSE06-D3(BJ)": [-7.4, -8.9, -9.9, -10.6], "ωB97M-V": [-7.3, -8.8, -9.8, -10.5], "spread": [2.8, 2.3, 2.0, 1.7]}}, "reactions": [{"equation": "Si–H* + HfCp(NMe₂)₃ → Si–Hf(C₅H₅)(NMe₂)₂* + HNMe₂", "vibrations": "calculated", "over_its_transition_state_from_the_bound_molecule": {"log10_prefactor_per_second_at_250_C": 12.4, "arrhenius_activation_energy_eV_at_250_C": {"r²SCAN+rVV10": 0.66, "rev-vdW-DF2": 0.65, "optB88-vdW": 0.71, "HSE06-D3(BJ)": 0.64, "ωB97M-V": 0.88}, "log10_rate_constant_per_second": {"r²SCAN+rVV10": [4.6, 6.1, 7.1, 7.8], "rev-vdW-DF2": [4.7, 6.2, 7.2, 7.9], "optB88-vdW": [3.9, 5.5, 6.6, 7.4], "HSE06-D3(BJ)": [4.8, 6.2, 7.2, 8.0], "ωB97M-V": [1.9, 3.9, 5.3, 6.3], "spread": [2.9, 2.3, 1.9, 1.7]}}, "log10_chance_that_a_colliding_molecule_reacts_before_it_leaves": {"r²SCAN+rVV10": [-8.5, -8.2, -7.9, -7.7], "rev-vdW-DF2": [-8.6, -8.2, -7.9, -7.7], "optB88-vdW": [-6.5, -6.6, -6.5, -6.5], "HSE06-D3(BJ)": [-6.7, -6.7, -6.7, -6.6], "ωB97M-V": [-9.4, -8.9, -8.5, -8.2], "spread": [2.9, 2.3, 2.0, 1.7]}, "log10_rate_per_site_per_second_if_it_were_the_only_reaction": {"r²SCAN+rVV10": [-4.4, -4.1, -3.9, -3.7], "rev-vdW-DF2": [-4.4, -4.1, -3.9, -3.7], "optB88-vdW": [-2.4, -2.5, -2.5, -2.5], "HSE06-D3(BJ)": [-2.6, -2.7, -2.7, -2.6], "ωB97M-V": [-5.3, -4.8, -4.5, -4.2], "spread": [2.9, 2.3, 2.0, 1.7]}}, {"equation": "Si–H* + HfCp(NMe₂)₃ → Si–Hf(NMe₂)₃* + CpH", "vibrations": "calculated and estimated", "over_its_transition_state_from_the_bound_molecule": {"log10_prefactor_per_second_at_250_C": 12.4, "log10_rate_constant_per_second": {"r²SCAN+rVV10": [-15.5, -10.2, -6.6, -3.9], "rev-vdW-DF2": [-14.0, -8.9, -5.5, -3.0], "optB88-vdW": [-14.2, -9.1, -5.7, -3.2], "HSE06-D3(BJ)": [-14.8, -9.6, -6.1, -3.5], "spread": [1.5, 1.3, 1.1, 0.9]}}, "log10_rate_per_site_per_second_if_it_were_the_only_reaction": {"r²SCAN+rVV10": [-24.5, -20.3, -17.5, -15.4], "rev-vdW-DF2": [-23.1, -19.2, -16.6, -14.6], "optB88-vdW": [-20.5, -17.1, -14.8, -13.1], "HSE06-D3(BJ)": [-22.2, -18.5, -16.0, -14.1], "spread": [4.0, 3.2, 2.7, 2.3]}}]}, "run_times": ["placing of the adsorbate's starts, by geometry alone: 6 s on 4 vCPUs (AMD EPYC).", "relaxations with a learned potential, and not DFT, 2 runs (122 atoms): 2 to 55 s each on one shared H100.", "anneals by molecular dynamics, and relaxations with a learned potential, and not DFT, 3 runs (111 to 122 atoms): 29 to 66 s each on one shared H100.", "search for poses with the learned potential PET-MAD-S 1.6.0 and D3 (122 atoms): 2,105 s on 16 vCPUs (AMD EPYC).", "r²SCAN+rVV10 relaxation, with the learned potential PET-MAD choosing the steps, 14 runs (84 to 122 atoms): 38 to 324 s each on 16 vCPUs (AMD EPYC, Intel Xeon).", "r²SCAN+rVV10 single point, with a search for lower electronic states, 12 runs (84 to 122 atoms): 67 to 207 s each on 16 vCPUs (AMD EPYC, Intel Xeon).", "r²SCAN+rVV10 relaxation of a molecule in the DFT code, with the learned potential PET-MAD choosing the steps (38 atoms): 99 s on 16 vCPUs (AMD EPYC).", "r²SCAN+rVV10 single point of a molecule in the DFT code, with a search for lower electronic states (38 atoms): 65 s on 16 vCPUs (AMD EPYC).", "search for the step's paths with the learned potential PET-MAD and D3(BJ), 4 runs (122 atoms): 7,669 to 13,805 s each on 16 vCPUs (AMD EPYC).", "first guesses at the step's saddles with the learned potential PET-MAD and D3(BJ), 4 runs (122 atoms): 614 to 838 s each on 16 vCPUs (AMD EPYC).", "searches for saddles and their ends with a learned potential, and not DFT, 11 runs (122 atoms): 19 to 605 s each on one shared H100.", "turning groups about their bonds, with no energies, 3 runs: 3 to 4 s each on 4 vCPUs (Intel Xeon).", "checks of the proposed structures with the learned potential PET-MAD and D3(BJ), 3 runs (122 atoms): 251 to 527 s each on 8 vCPUs (AMD EPYC, Intel Xeon).", "r²SCAN+rVV10 search for saddles and their ends in the DFT code, with the learned potential PET-MAD choosing the steps, 2 runs (122 atoms): 2,518 to 10,831 s each on 32 vCPUs (Intel Xeon).", "search for the lowest product with the learned potential PET-MAD and D3(BJ) (122 atoms): 483 s on 16 vCPUs (AMD EPYC).", "r²SCAN+rVV10 relaxation of a molecule in the DFT code, with the learned potential PET-MAD choosing the steps, 2 runs (10 to 11 atoms): 33 to 167 s each on 8 vCPUs (AMD EPYC, Intel Xeon).", "r²SCAN+rVV10 single point of a molecule in the DFT code, with a search for lower electronic states, 2 runs (10 to 11 atoms): 55 to 74 s each on 8 vCPUs (AMD EPYC, Intel Xeon).", "r²SCAN+rVV10 search near a path's top in the DFT code, with the learned potential PET-MAD choosing the steps (122 atoms): 1,536 s on 16 vCPUs (Intel Xeon).", "rev-vdW-DF2 single point, with a search for lower electronic states, 4 runs (84 to 122 atoms): 73 to 230 s each on 16 vCPUs (AMD EPYC, Intel Xeon).", "optB88-vdW single point, with a search for lower electronic states, 4 runs (84 to 122 atoms): 93 to 249 s each on 16 vCPUs (AMD EPYC, Intel Xeon).", "HSE06-D3(BJ) single point, with a search for lower electronic states, 4 runs (84 to 122 atoms): 254 to 791 s each on 16 vCPUs (AMD EPYC, Intel Xeon).", "ωB97M-V single point, with a search for lower electronic states, 2 runs (84 to 122 atoms): 1,946 to 3,298 s each on 16 vCPUs (AMD EPYC, Intel Xeon).", "rev-vdW-DF2 single point of a molecule in the DFT code, with a search for lower electronic states (38 atoms): 35 s on 16 vCPUs (AMD EPYC).", "optB88-vdW single point of a molecule in the DFT code, with a search for lower electronic states (38 atoms): 25 s on 16 vCPUs (AMD EPYC).", "HSE06-D3(BJ) single point of a molecule in the DFT code, with a search for lower electronic states (38 atoms): 13 s on one H200.", "ωB97M-V single point of a molecule in the DFT code, with a search for lower electronic states (38 atoms): 21 s on one H200.", "rev-vdW-DF2 single point of a molecule in the DFT code, with a search for lower electronic states, 2 runs (10 to 11 atoms): 21 to 28 s each on 8 vCPUs (AMD EPYC, Intel Xeon).", "optB88-vdW single point of a molecule in the DFT code, with a search for lower electronic states, 2 runs (10 to 11 atoms): 23 to 62 s each on 8 vCPUs (AMD EPYC, Intel Xeon).", "HSE06-D3(BJ) single point of a molecule in the DFT code, with a search for lower electronic states, 2 runs (10 to 11 atoms): 27 to 32 s each on 8 vCPUs (AMD EPYC, Intel Xeon).", "ωB97M-V single point of a molecule in the DFT code, with a search for lower electronic states (10 atoms): 83 s on 8 vCPUs (Intel Xeon).", "a run of the DFT code that needed more memory, 2 runs (112 to 122 atoms): 2,144 to 6,097 s each on 16 vCPUs (AMD EPYC, Intel Xeon).", "ωB97M-V single point, with a search for lower electronic states, 2 runs (112 to 122 atoms): 1,684 to 1,867 s each on 32 vCPUs (AMD EPYC, Intel Xeon).", "rev-vdW-DF2 single points on 4 structures in the DFT code, with a search for lower electronic states (122 atoms): 312 s on 16 vCPUs (AMD EPYC).", "optB88-vdW single points on 4 structures in the DFT code, with a search for lower electronic states (122 atoms): 280 s on 16 vCPUs (AMD EPYC).", "HSE06-D3(BJ) single points on 4 structures in the DFT code, with a search for lower electronic states (122 atoms): 3,072 s on 16 vCPUs (Intel Xeon).", "r²SCAN+rVV10 force constants by finite differences in the DFT code, 12 runs (38 to 122 atoms): 83 to 4,075 s each on 16 vCPUs (AMD EPYC, Intel Xeon).", "r²SCAN+rVV10 force constants by finite differences in the DFT code (10 atoms): 163 s on 8 vCPUs (AMD EPYC)."]}